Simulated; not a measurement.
{"formula": "Li2CaHgCl6", "space_group": "R3", "property": "electric field gradients and quadrupole couplings", "method": {"name": "r²SCAN", "program": "dft", "known_error": "These runs use's own PAW data, which differ from the ground state's."}, "notes": ["The gradients are for atoms at rest. Vzz is the tensor's principal value of largest size. A coupling is the size of eQVzz/h, for the isotope's tabulated quadrupole moment Q (Stone, IAEA, INDC(NDS)-0833, 2021). A site's number counts its element's sites in the structure's order.", "Spin–orbit coupling is left out, which can move the gradients at and beside Hg. In our tests it moved some heavy elements' by next to nothing, and Bi's in Bi₂Se₃ by over half.", "We haven't compared a gradient at Hg with measurement, so the known error doesn't cover it.", "The remaining notes are on the crystal's structure and ground state.", "The gap of a halide in r²SCAN is typically 25 to 35% too narrow, by our tests."], "values": {"sites": {"Li1": {"Vzz_1e21_V_per_m2": 0.0}, "Li2": {"Vzz_1e21_V_per_m2": 0.026, "asymmetry": 0.0, "isotope": "7Li", "quadrupole_coupling_size_MHz": 0.025, "highest_NQR_line_MHz": 0.013}, "Ca": {"Vzz_1e21_V_per_m2": 0.7, "asymmetry": 0.0, "isotope": "43Ca", "quadrupole_coupling_size_MHz": 0.687, "highest_NQR_line_MHz": 0.147}, "Hg": {"Vzz_1e21_V_per_m2": 6.43, "asymmetry": 0.0, "Vzz_axis": "along c", "isotope": "201Hg", "quadrupole_coupling_size_MHz": 60.2, "highest_NQR_line_MHz": 30.1}, "Cl1": {"Vzz_1e21_V_per_m2": 10.4, "asymmetry": 0.3, "isotope": "35Cl", "quadrupole_coupling_size_MHz": 20.5, "highest_NQR_line_MHz": 10.4}, "Cl2": {"Vzz_1e21_V_per_m2": 4.85, "asymmetry": 0.73, "isotope": "35Cl", "quadrupole_coupling_size_MHz": 9.58, "highest_NQR_line_MHz": 5.19}}}, "structure": {"cell": {"a": 6.623, "c": 17.97}, "sites": [["Li", "3a", 0, 0, 0], ["Li", "3a", 0, 0, 0.4904], ["Ca", "3a", 0, 0, 0.6937], ["Hg", "3a", 0, 0, 0.199], ["Cl", "9b", 0.0091, 0.365, 0.2577], ["Cl", "9b", 0.0133, 0.6399, 0.7589]], "relaxed_in": "r²SCAN", "starting_structure": "a calculated one from the Alexandria database"}, "ground_state": {"method": "r²SCAN", "program": "dft", "energy_above_hull_meV_per_atom": 33, "magnetic_order": "none"}, "notes_on_the_results": {"notes": ["At Li1, Vzz is under 0.005 in size, and is counted as zero."]}, "run_times": {"this_property": ["r²SCAN single point with electric field gradients (10 atoms, 6×6×6 k-mesh): 24 s on 4 vCPUs (Intel Xeon)."]}}